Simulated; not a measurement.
{"molecule": "CoCl2(NCMe)", "what": "The cross section and rate for the ionisation of (acetonitrile)dichlorocobalt by electrons, with its polarisability, in the gas", "formula": "C2H3Cl2CoN", "ligands": {"NCMe": "acetonitrile"}, "about": "Each species is calculated as one molecule in vacuum, in its lowest form found. Molecules are chosen to fill series, and some have never been made.", "series": ["The ions of MCl2(NCMe), in the gas", "The ions of CoCl2L (L neutral), in the gas"], "method": {"structure": "The lowest form found of the neutral, a quartet, from starts that the learned potential OrbMol-v2 proposed. It was relaxed in ωB97X-D3(BJ), in PySCF.", "cross_section": "The binary-encounter-Bethe (BEB) model of Kim and Rudd (Phys. Rev. A 50, 3954), a formula with no fitted constant, on the binding and kinetic energies of Hartree–Fock orbitals from PySCF 2.15.1. Those are in def2-TZVP. The level with the largest share (40%) of the orbital that ωB97X-D3(BJ)'s ion lacks is moved to ωB97M-V's vertical ionisation energy, as is any that lies above that, and the others keep Hartree–Fock's energies, which are often too deep. The rates depend strongly on those levels, so they're rougher than the peak. It's the total over all the ions that a collision gives, but leaves out excitation followed by autoionisation. Orbitals of like energies are listed together. Atoms beyond Ne have that basis uncontracted, and SBKJC core potentials, after Huo and Kim (Chem. Phys. Lett. 319, 576). Ionisation from those cores is left out.", "on_G₀W₀'s_levels": "The same sum, on ωB97X-D3(BJ)'s orbitals in that basis, with their binding energies from PySCF's G₀W₀ (density-fitted, by analytic continuation), and with no level moved. Each estimates a band of the photoelectron spectrum, without spin–orbit coupling, though beyond about 20 eV a real band often breaks up into satellites. Levels that DFT puts deeper than 40 eV only keep DFT's energies, and are marked so. A level's make-up is Löwdin's, in the free atoms' orbitals. Each spin has levels of its own, which only roughly stand for the ion's multiplets.", "dipole_and_polarisability": "ωB97M-V without its VV10 term, in PySCF, with all electrons in x2c-TZVPPall and diffuse functions. The polarisability is the electronic part alone, from the dipole in small static fields."}, "checks_against_measurements": ["On 1 measured peak cross section of a transition metal's compound, BEB on Hartree–Fock's levels is off by 0.30 Å² (2.0%), but that is too few to judge. BEB on G₀W₀'s levels is off by 9.7%.", "The rates, and the cross sections away from the peak, aren't checked.", "On 23 measured first photoelectron bands of transition metals' compounds (mostly closed shells), G₀W₀ is off by a mean of 0.25 eV (2.6%) and at most 0.7 eV, which passes the limit of 5% that was set beforehand. Their deeper levels aren't checked.", "On 16 measured polarisabilities (of hydrides, halides, three metallocenes and OsO4), ωB97M-V is off by a mean of 0.31 Å³ (3.6%), which passes the limit of 6% that was set beforehand, as do its trends. It had no case like this one, so this counts as unchecked."], "vertical_ionisation_energy_eV": {"ωB97M-V": 9.37, "PBE0-D3(BJ)": 8.99, "r²SCAN-D4": 8.49, "B2GP-PLYP-D3(BJ)": 9.32, "CCSD(T)": 9.19}, "Hartree–Fock_orbitals_[binding_eV,kinetic_eV,electrons]": [[10.8, 39.2, 1], [11.0, 31.2, 3], [11.2, 32.7, 1], [11.4, 22.4, 3], [11.9, 27.0, 1], [11.9, 32.4, 1], [12.4, 34.3, 1], [12.9, 31.3, 1], [14.7, 55.4, 1], [14.7, 64.8, 1], [14.9, 41.7, 2], [16.0, 168.2, 2, "moved to the ionisation energy"], [17.8, 126.8, 1], [18.5, 78.0, 1], [18.6, 27.5, 2], [18.6, 45.7, 2], [18.8, 166.2, 2], [20.0, 218.8, 1], [20.1, 129.4, 1], [20.1, 172.9, 1], [20.8, 44.0, 1], [21.7, 114.8, 1], [27.6, 15.7, 3], [27.9, 18.7, 1], [29.8, 38.5, 2], [35.7, 61.0, 2], [77.6, 113.9, 3], [87.7, 116.3, 3], [121.6, 60.1, 1], [130.1, 60.9, 1], [308.8, 435.8, 4], [425.8, 601.9, 2]], "BEB_cross_section_Å²": {"10 eV": 0.0262, "12 eV": 0.493, "15 eV": 2.4, "20 eV": 5.53, "30 eV": 10.1, "50 eV": 14.1, "70 eV": 15.1, "100 eV": 14.9, "200 eV": 12.2, "500 eV": 7.46, "1000 eV": 4.62}, "its_peak": {"eV": 78, "Å²": 15.1}, "BEB_rate_coefficient_for_Maxwellian_electrons_m³_per_s": {"kT = 2 eV": {"value": 3.5e-16, "with_the_methods'_highest_and_lowest_ionisation_energies": [3.5e-16, 3.8e-16]}, "kT = 3 eV": {"value": 3e-15, "with_the_methods'_highest_and_lowest_ionisation_energies": [3e-15, 3.2e-15]}, "kT = 5 eV": {"value": 2e-14, "with_the_methods'_highest_and_lowest_ionisation_energies": [2e-14, 2.1e-14]}, "kT = 10 eV": {"value": 1e-13, "with_the_methods'_highest_and_lowest_ionisation_energies": [1e-13, 1e-13]}}, "on_G₀W₀'s_levels": {"G₀W₀_levels_[binding_eV,kinetic_eV,electrons,make-up]": [[9.7, 89.8, 1, "65% Cl 3p, 32% Co 3d"], [10.2, 66.8, 1, "77% Cl 3p, 21% Co 3d"], [10.3, 55.8, 2, "86% Cl 3p"], [10.4, 45.2, 1, "93% Cl 3p"], [10.8, 26.0, 3, "96% Cl 3p"], [10.9, 47.2, 1, "82% Cl 3p"], [11.4, 31.8, 1, "93% Cl 3p"], [11.4, 127.9, 1, "59% Co 3d, 37% Cl 3p"], [11.5, 50.5, 1, "74% Cl 3p"], [11.6, 105.2, 1, "48% Cl 3p, 47% Co 3d"], [12.6, 80.5, 1, "56% Cl 3p, 34% Co 3d"], [12.9, 182.0, 2, "78% Co 3d"], [14.0, 86.6, 1, "36% N 2p, 26% C 2p"], [14.2, 185.5, 1, "83% Co 3d"], [14.3, 93.7, 1, "35% N 2p, 32% Co 3d"], [14.4, 44.3, 2, "50% N 2p, 34% C 2p"], [14.4, 141.2, 1, "60% Co 3d"], [14.6, 168.9, 1, "75% Co 3d"], [16.7, 50.0, 1, "54% N 2p"], [17.2, 67.7, 1, "39% N 2p, 24% C 2p"], [17.6, 28.4, 4, "63% C 2p, 25% H 1s"], [19.0, 42.9, 1, "44% C 2p"], [19.1, 47.9, 1, "37% C 2p"], [23.5, 15.9, 4, "93% Cl 3s"], [26.5, 39.9, 2, "48% C 2s, 24% C 2p"], [30.7, 62.1, 2, "44% N 2s, 29% C 2s"], [68.5, 113.8, 3, "100% Co 3p", "DFT's"], [72.8, 115.5, 3, "100% Co 3p", "DFT's"], [106.7, 59.9, 1, "99% Co 3s", "DFT's"], [110.7, 60.5, 1, "99% Co 3s", "DFT's"], [282.6, 435.3, 4, "99% C 1s", "DFT's"], [394.3, 601.3, 2, "99% N 1s", "DFT's"]], "BEB_cross_section_Å²": {"10 eV": 0.0106, "12 eV": 0.71, "15 eV": 2.54, "20 eV": 5.74, "30 eV": 10.6, "50 eV": 15.0, "70 eV": 16.1, "100 eV": 16.0, "200 eV": 13.3, "500 eV": 8.22, "1000 eV": 5.1}, "its_peak": {"eV": 82, "Å²": 16.2}, "BEB_rate_coefficient_for_Maxwellian_electrons_m³_per_s": {"kT = 2 eV": 3.9e-16, "kT = 3 eV": 3.2e-15, "kT = 5 eV": 2.1e-14, "kT = 10 eV": 1.1e-13}, "agreement": "Its first level, at 9.68 eV, is 3% above ωB97M-V's vertical ionisation energy. Its peak is 7% above that on Hartree–Fock's levels, and its rate at kT = 3 eV is 8% above theirs."}, "in_ωB97M-V": {"dipole_moment_D": 9.43, "mean_polarisability_Å³": 12.9}, "atoms_in_ωB97X-D3(BJ)_Å": "Co 0.000 0.000 0.000; Cl 2.138 0.118 -0.266; Cl -1.685 -0.948 0.948; C -1.612 3.366 -2.768; C -1.126 2.308 -1.895; N -0.744 1.478 -1.210; H -0.826 3.644 -3.472; H -1.886 4.233 -2.166; H -2.486 3.011 -3.315", "run_times": ["ωB97X-D3(BJ) relaxations of a neutral species, with its vibrations, and its single points in four functionals and with spin–orbit coupling, and its ions at that structure, its Hartree–Fock orbitals and its dipole in small fields, in PySCF (9 atoms): 1,476 s on 8 vCPUs (AMD EPYC).", "ωB97X-D3(BJ) single points of a neutral and its cation, with the neutral's Hartree–Fock orbitals and G0W0 levels, in PySCF (9 atoms): 384 s on 4 vCPUs (AMD EPYC)."]}